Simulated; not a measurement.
{"formula": "Sc6Mg2C", "space_group": "Fm-3m", "property": "orbital make-up of the electronic states", "method": {"name": "r²SCAN, with Löwdin's projections of the states", "program": "our DFT code", "known_error": "In our tests on 61 crystals, our DFT code and VASP agreed within 0.05 eV on a centre and 1 point on a share nine times in ten, but another choice of orbitals often changes a share by 10 to 60% of itself, and typically moves a centre by 0.1 eV, or by 0.3 for an early metal's d and 0.7 for a metal's p."}, "notes": ["Our DFT code projects the states on free atoms' orbitals, made orthogonal by Löwdin's method, and our own script averages over energy, so counts and shares are approximate.", "A shell's centre is the mean energy of the middle 80% of its filled states, over all its element's atoms, and its marks are the means around their 10% and 90% points. Its count includes its share of the bonds, so a formally empty shell has one too.", "Energies are from the Fermi level, and states are counted down to −17 eV. A shell may have gaps between its marks, so its centre is a mean and needn't be a level. Weight in a distant band can pull a mark far out, and the centre too.", "Densities of states are of both spins, and are converged to about 5%, except beside narrow peaks and in dips. Those at the Fermi level are averaged over about 0.1 eV, so beside a steep edge they take in its tail.", "The rest of the states lies in shells that aren't named, such as most elements' outer s, or in no orbital, as between the atoms. Most metals' empty p shells aren't projected on, so their neighbours' counts and shares take in part of that weight.", "The d shell of Sc is wide enough to take in part of the neighbours' states, so its weight in the filled states and at the Fermi level can be too high."], "caution": "The crystal's structure or ground state is in some doubt; see the notes after the results.", "values": {"filled_shells": {"Sc 3d": {"electrons_per_atom": 1.9, "centre_eV": -1.15, "lower_mark_eV": -3.5, "upper_mark_eV": -0.1}, "C 2p": {"electrons_per_atom": 3.5, "centre_eV": -3.01, "lower_mark_eV": -3.9, "upper_mark_eV": -1.5}}, "states_at_the_fermi_level_per_eV_per_atom": 0.88, "mean_states_per_eV_per_atom_in_ranges_from_the_fermi_level": {"−1.5 to 0 eV": 0.87, "−0.3 to 0 eV": 1.14, "0 to 0.3 eV": 0.75, "0 to 1.5 eV": 1.0}, "shares_at_the_fermi_level_percent": {"Sc 3d": 90, "the rest": 10}, "states_at_the_fermi_level_per_eV_per_atom_of_its_element": {"Sc 3d": 1.19, "C 2p": 0.012}}, "structure": {"cell": {"a": 9.241}, "sites": [["Sc", "24e", 0.2436, 0, 0], ["Mg", "8c", 0.25, 0.25, 0.25], ["C", "4a", 0, 0, 0]], "relaxed_in": "r²SCAN", "starting_structure": "a calculated one from the Alexandria database"}, "ground_state": {"method": "r²SCAN", "program": "our DFT code", "energy_above_hull_meV_per_atom": 0, "magnetic_order": "ferromagnetic", "kind_of_order_is_decided_in_this_method": false}, "notes_on_the_results": {"notes": ["Within 1.5 eV of the Fermi level the density of states, per eV and atom and averaged over about 0.1 eV, is highest (1.87) at +0.85 eV. It stays above half of that from +0.68 to +1.03 eV. Within 1.5 eV of the Fermi level it is lowest (0.41) at the lower end of that range.", "The remaining notes are on the crystal's structure and ground state.", "The magnetic order is undecided, since a rougher run with opposed spins, which are slight within the atomic spheres, ended near or below parallel spins and wasn't followed up. DFT often gives a metal weak moments that the real one lacks, so this one's may not be real."]}, "run_times": {"this_property": ["Our DFT code, r²SCAN single point with density of states (9 atoms, 7×7×7 k-mesh, 12×12×12 k-mesh for the density of states, spin-polarised): 17 s on 16 vCPUs (AMD EPYC)."]}}